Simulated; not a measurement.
{"formula": "BaLa2CrO5", "space_group": "Immm", "property": "band gap and magnetic moments under pressure", "method": {"name": "r²SCAN+U (U = 1 eV on Cr), from cells of slightly less and more volume with the shape and atoms relaxed, at 0 K", "program": "dft", "known_error": "In our tests of r²SCAN on nine mostly stiff crystals without moments, the gap's dE/d ln V was on average 1.0 eV from the measured one and its dE/dP 7 meV per GPa, though a soft crystal's error per GPa can be many times that, and those tests say nothing of a magnet's slopes."}, "notes": ["The remaining notes are on the crystal's structure and ground state.", "In our tests on oxides, the gap in r²SCAN with a U missed measured ones by 0.5 eV on average, and was about as often too wide as too narrow.", "r²SCAN+U can choose the wrong magnetic order, or give one to a crystal that really has none."], "caution": "Some of these results are doubtful; see the notes after them.", "structure": {"cell": {"a": 3.87, "b": 6.067, "c": 12.182}, "sites": [["Ba", "2a", 0, 0, 0], ["La", "4j", 0.5, 0, 0.2956], ["Cr", "2c", 0.5, 0.5, 0], ["O", "2d", 0.5, 0, 0.5], ["O", "8l", 0, 0.2446, 0.3545]], "relaxed_in": "r²SCAN+U (U = 1 eV on Cr)", "starting_structure": "a guess, made by putting other elements into a structure that a learned potential had relaxed, and scaling its cell"}, "values": {"gap_slope_with_pressure_meV_per_GPa": -52.6, "gap_slope_with_log_volume_eV": 6.11, "least_direct_gap_slope_with_log_volume_eV": 5.96, "log_moment_slope_with_log_volume": 0.16, "hydrostatic_bulk_modulus_GPa": 116}, "ground_state": {"method": "r²SCAN+U", "program": "dft", "energy_above_hull_meV_per_atom": 112, "band_gap_eV": 0.21, "magnetic_order": "antiferromagnetic"}, "notes_on_the_results": {"notes": ["With 1% less and more volume (steps of 0.01 in ln V), and the shape and atoms relaxed, in the same magnetic order, the pressure changes by +1.19 and −1.14 GPa, which is a bulk modulus of 116 GPa. Each 1% of volume changes a by 0.30%, b by 0.37% and c by 0.33%.", "The r²SCAN+U gap changes by −62 meV when squeezed and by +60 meV when stretched, so dE/d ln V is 6.11 eV and dE/dP is −52.6 meV per GPa.", "The least direct gap changes by −61 meV when squeezed and by +58 meV when stretched, so its dE/d ln V is 5.96 eV and its dE/dP is −51.3 meV per GPa.", "The integral of the spin density's size, which is 0.44 μB per atom, changes by −0.17% when squeezed and by +0.16% when stretched, so d ln m/d ln V is 0.16.", "Its elastic constants didn't settle whether the structure is mechanically stable, and these results are for it with its symmetry kept.", "The remaining notes are on the crystal's structure and ground state.", "The lowest calculated mixture of competing phases rests on the fitted energy of Cr, with which that metal's compounds are usually off by 0.1 eV for each of its atoms, and seldom by over 0.3. Alloys and other metal-rich compounds of Cr are left out in r²SCAN+U, and one of them might lower the mixture."]}, "run_times": {"this_property": ["r²SCAN+U relaxation in a fixed cell, 7 runs (18 atoms, 135 k-points, spin-polarised): from 21 s (1 step) to 33 s (4 steps) on 16 vCPUs (AMD EPYC), summing to 3.3 min.", "r²SCAN+U single point with band energies, 3 runs (18 atoms, 135 k-points, bands at 152 k-points, spin-polarised): 54 to 59 s each on 16 vCPUs (AMD EPYC), summing to 2.8 min.", "Together these used 98 vCPU-minutes."]}}